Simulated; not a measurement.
{"formula": "Nb4AuC2Sb", "space_group": "P-6m2", "property": "Mössbauer parameters", "of": {"nucleus": "197Au"}, "method": {"name": "r²SCAN", "program": "dft", "known_error": "Those of linear gold(I) were 11 to 38% too small, and those of square-planar gold(III) up to 1.9 mm/s off, most of all where the measured one is near zero."}, "notes": ["Spin–orbit coupling is left out, which can move the gradients at and beside Au and Sb. In our tests it moved some heavy elements' by next to nothing, and Bi's in Bi₂Se₃ by over half.", "The line was fitted to shifts from −1.47 to +2.45 mm/s, so one outside that range may be further off."], "structure": {"cell": {"a": 3.281, "c": 13.266}, "sites": [["Nb", "2g", 0, 0, 0.3353], ["Nb", "2h", "1/3", "2/3", 0.1648], ["Au", "1a", 0, 0, 0], ["C", "2i", "2/3", "1/3", 0.2481], ["Sb", "1d", "1/3", "2/3", 0.5]], "relaxed_in": "r²SCAN", "starting_structure": "a calculated one from the Open Quantum Materials Database"}, "values": {"sites": {"Au": {"isomer_shift_mm_per_s": null, "quadrupole_splitting_mm_per_s": -3.87, "Vzz_1e21_V_per_m2": -36.5, "asymmetry": 0, "Vzz_axis": "along c"}}}, "ground_state": {"method": "r²SCAN", "program": "dft", "energy_above_hull_meV_per_atom": 52, "magnetic_order": "none"}, "notes_on_the_results": {"notes": ["The parameters are for atoms at rest. Velocities are for the γ ray of 77.3 keV. The splitting has the sign of eQVzz, for the ground level's tabulated quadrupole moment Q of +547 mb (Stone, IAEA, INDC(NDS)-0833, 2021).", "At Au the isomer shift comes out as +5.22 mm/s.", "By Löwdin's projections in the DFT code, Au's d orbitals hold 9.56 electrons, and dxy + dx²−y² − (dxz + dyz)/2 − dz² is +0.09, with z along the axis of Vzz. These counts move charge from anions to cations, so they compare only between sites with like neighbours, and to about 0.03 electron. A positive imbalance makes Vzz more positive, but uneven p orbitals, which aren't counted, often outweigh it.", "The isomer shift is against a source in Pt, from the density at the nucleus by a straight line that is fitted to the measured shifts of 12 sites. It misses those by nearly a fifth of their range, so the shift isn't given as a value."]}, "run_times": {"this_property": ["r²SCAN single point with electric field gradients (8 atoms, 4,375 k-points): 32 s on 4 vCPUs (AMD EPYC).", "r²SCAN single point with electric field gradients on a coarser k-mesh as a check (8 atoms, 1,805 k-points): 60 s on 4 vCPUs (Intel Xeon).", "r²SCAN single point (8 atoms, 900 k-points): 21 s on 4 vCPUs (AMD EPYC).", "Together these used 7.5 vCPU-minutes."]}}